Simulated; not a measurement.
{"formula": "CdSe", "space_group": "P6_3mc", "property": "a dopant's or impurity's charge states, levels and formation energy", "of": {"defect": "Na on Cd's site"}, "series": ["Guests on Cd's site in CdSe (P6_3mc)", "Na on Cd's site in different crystals"], "results": {"r²SCAN+rVV10": {"method": {"name": "r²SCAN+rVV10 supercell at one k-point, searched from several starting structures in PBEsol, corrected for its size, and set against HSE06's band edges, with the energies of the states that are stable or nearly so from a larger supercell of 96 atoms at four k-points", "program": "VASP 6.6.1 for the supercells and the alignment of the band edges, and our DFT code for the host's permittivities, gap in HSE06 and competing phases, with our own scripts for the search, the relaxations and the size correction", "known_error": "As it's run here, 23 levels of single acceptors were 0.20 eV from measured ones on average, or 48% of their mean depth, and mostly too deep. It gave no value for 1 more, which may be the harder ones. The tests of the method as it's run here weren't blind: the calculation, and our rules for which values count, were refined after results on those cases had been seen, though nothing was fitted to them. With earlier builds and no larger supercell, a blind test missed our pass mark on 15 acceptors, whose depths were 0.20 eV from measured ones on average (75% of the mean depth), and mostly too large. Formation energies were checked only for 8 interstitial 3d metals in Si, and were 0.43 eV (16%) from measured ones on average, and mostly too low.", "formation_energies": "They are VASP's, all raised by 0.05 eV, which is our DFT code's difference from it on single points at a charge of −1, each with its own elements. That is because VASP's PAW files here are lighter."}, "values": {"host_band_gap_in_HSE06_eV": 1.58, "stable_charges": [0, -1], "transition_levels": [{"charges": "0/-1", "rests_on": "a hydrogen-like model with r²SCAN's band mass", "above_valence_band_eV": 0.1, "below_conduction_band_eV": 1.49, "kind": "shallow acceptor"}], "formation_energy_with_fermi_level_at_valence_band_top_eV": {"+1": 1.64, "0": 1.45, "-1": 1.54}, "formation_energy_with_fermi_level_in_mid_gap_eV": 0.75, "growth_for_these_energies": {"favours_the_defect": "most", "chemical_potentials_from_elements_at_0_K_eV": {"Na": -1.98, "Cd": -1.42}, "in_equilibrium_with": ["solid Na₂Se₃ (structure by analogy)", "solid Na₄Cd₃Se₅ from the Materials Project"]}}, "bader_charges": {"method": "Bader's partition of r²SCAN+rVV10's density in our DFT code, on VASP's structures and spins, in units of e. They are usually much smaller than formal charges.", "by_the_cell's_charge": {"−1": {"guest": 0.83, "atom_that_it_replaces": 0.82, "nearest_neighbours": [{"element": "Se", "count": 4, "mean_charge": -0.92, "in_the_perfect_crystal": -0.82}]}}}, "second_code": {"method": "Our DFT code repeated the stable states in r²SCAN+rVV10 as single points on VASP's structures and spins, with its own PAW files and its own energies of the elements. It then searched each for a lower electronic state, with the spin free and the atoms held. The structures, the band edges, any change in a larger supercell and any hydrogen-like estimate are taken from the first calculation, so those aren't checked.", "formation_energy_from_the_elements_in_mid_gap": {"VASP_eV": 0.15, "dft_eV": 0.2, "difference_as_percent": 33.1}, "search_by_charge": {"−1": "It found no state more than 0.05 eV lower."}}}, "HSE06": {"method": {"name": "HSE06 supercell at one k-point, with the atoms relaxed from where r²SCAN+rVV10 left them after a search in PBEsol, and corrected for its size, with r²SCAN+rVV10's changes of energy in a larger supercell of 96 atoms at four k-points", "program": "Our DFT code, after the semilocal runs in VASP 6.6.1, with our own scripts for the search, the relaxations and the size correction", "known_error": "As it's run here, 22 levels of single acceptors were 0.12 eV from measured ones on average, or 29% of their mean depth. It gave no value for 2 more, which may be the harder ones. The tests of the method as it's run here weren't blind: the calculation, and our rules for which values count, were refined after results on those cases had been seen, though nothing was fitted to them."}, "values": {"host_band_gap_eV": 1.58, "stable_charges": [1, 0, -1], "transition_levels": [{"charges": "+1/0", "above_valence_band_eV": 0.08, "below_conduction_band_eV": 1.51}, {"charges": "0/-1", "rests_on": "a hydrogen-like model with r²SCAN's band mass", "above_valence_band_eV": 0.1, "below_conduction_band_eV": 1.49, "kind": "shallow acceptor"}]}}, "DD-RSH-CAM": {"method": {"name": "DD-RSH-CAM supercell at one k-point, with the atoms relaxed from where r²SCAN+rVV10 left them after a search in PBEsol, and corrected for its size, with r²SCAN+rVV10's changes of energy in a larger supercell of 96 atoms at four k-points", "program": "Our DFT code, after the semilocal runs in VASP 6.6.1, with our own scripts for the search, the relaxations and the size correction", "known_error": "As it's run here, 20 levels of single acceptors were 0.53 eV from measured ones on average, or 122% of their mean depth, and mostly too deep. We count that as a miss. It gave no value for 4 more, which may be the harder ones. The tests of the method as it's run here weren't blind: the calculation, and our rules for which values count, were refined after results on those cases had been seen, though nothing was fitted to them."}, "values": {"host_band_gap_eV": 2.1, "stable_charges": [1, -1], "further_charges_may_be_stable": true, "transition_levels": [{"charges": "+1/-1", "above_valence_band_eV": 0.33, "below_conduction_band_eV": 1.77}]}}}, "agreement": "The functionals r²SCAN+rVV10, HSE06 and DD-RSH-CAM agree that this defect can turn negative (an acceptor level), but not on whether it can also turn positive (a donor level): in r²SCAN+rVV10 it is stable at a charge of 0 and −1; in HSE06 at +1, 0 and −1; in DD-RSH-CAM at +1 and −1. A level counts here however deep it is, and needn't dope the crystal. Further charges may be stable in DD-RSH-CAM. The one level that can be compared is (0/−1): r²SCAN+rVV10 and HSE06 make it shallow by the same hydrogen-like model, and differ by under 1% of the gap. These results aren't independent: the hybrids start from r²SCAN+rVV10's structures and spins, or from each other's, and try no other charge, and r²SCAN+rVV10 takes HSE06's band edges.", "formation_energy_from_the_elements_in_mid_gap": {"about": "The guest comes from its element at 0 K, and any atom that it replaces returns to its own, so no compound limits their chemical potentials. The Fermi level is in the middle of HSE06's gap, and each method has its own lowest charge there. The elements have r²SCAN's structures and magnetic orders in each method, but for weak moments and moves worth under 0.05 eV, and any change that r²SCAN found in a larger supercell is added in each. Unless it's noted otherwise, the r²SCAN and rev-vdW-DF2 values are VASP's, shifted by our DFT code's difference from it on single points in r²SCAN. The HSE06 value comes from the same code and supercells as its levels, with no dispersion forces. The rev-vdW-DF2 value comes from single points in VASP on r²SCAN's structures and spins, at each charge within 0.5 eV of the lowest in r²SCAN. HSE06's and rev-vdW-DF2's formation energies haven't been checked against measurements.", "r²SCAN+rVV10": {"program": "VASP, shifted towards our DFT code", "charge": -1, "energy_eV": 0.2}, "HSE06": {"program": "our DFT code", "charge": -1, "energy_eV": 0.4, "by_charge_with_fermi_level_at_valence_band_top_eV": {"−1": 1.2}}, "rev-vdW-DF2": {"program": "VASP, shifted towards our DFT code", "charge": -1, "energy_eV": 0.26}, "agreement": {"on_the_sign": "they agree", "spread_eV": 0.2, "spread_as_percent_of_the_mean_size": 70}}, "explaining_quantities": {"about": "These are for the first supercell, and the charges that came out stable, except those whose energy is only an estimate. Each functional relaxes from the last one's structure, and stops once it's predicted to gain under 8 meV more (16 in r²SCAN, after its first step), so distances may be a few hundredths of an Å off its own minimum, or still the last one's. One k-point can split bonds that should be equal, by as much as 6% for a soft centre in a narrow gap, and so a splitting of that size doesn't show a real distortion. A guest's move off its site may be false too. Orbitals are Kohn–Sham ones at the supercell's one k-point, which misses the band edges, and count from that functional's own valence-band top with no correction for the cell's charge, so they aren't transition levels. The nearest atoms needn't all be bonded.", "host_band_edges_on_r²SCAN+rVV10's_structure_with_the_mean_potentials_aligned": {"r²SCAN+rVV10": {"valence_band_top_eV": 0.0, "conduction_band_bottom_eV": 1.07}, "HSE06": {"valence_band_top_eV": -0.29, "conduction_band_bottom_eV": 1.3}}, "host_static_permittivity_in_r²SCAN_principal_values": [9.4, 9.4, 9.9], "r²SCAN+rVV10": {"moments_and_shares": "within VASP's atomic spheres", "nearest_atoms_of_the_replaced_atom_Å": {"Se": [2.64, 2.64, 2.64, 2.65]}, "by_charge": {"-1": {"no_atom_moved_in_this_functional": true, "nearest_atoms_Å": {"Se": [2.73, 2.74, 2.74, 2.74]}, "guest_off_its_site_Å": 0.01, "largest_move_of_a_host_atom_Å": 0.1, "the_cell's_moment_μB": 0, "highest_filled_orbital": {"eV": -0.08, "percent_on_the_guest": 0}, "lowest_empty_orbital": {"eV": 2.25, "percent_on_the_guest": 0}}}}, "HSE06": {"moments_and_shares": "Hirshfeld's and Voronoi's, in our DFT code", "nearest_atoms_of_the_replaced_atom_Å": {"Se": [2.64, 2.64, 2.64, 2.65]}, "by_charge": {"+1": {"nearest_atoms_Å": {"Se": [2.64, 2.64, 2.78, 2.83]}, "guest_off_its_site_Å": 0.72, "largest_move_of_a_host_atom_Å": 1.04, "the_cell's_moment_μB": 0, "highest_filled_orbital": {"eV": -0.2, "percent_on_the_guest": 2}, "lowest_empty_orbital": {"eV": 2.35, "percent_on_the_guest": 1}}, "-1": {"no_atom_moved_in_this_functional": true, "nearest_atoms_Å": {"Se": [2.73, 2.74, 2.74, 2.74]}, "guest_off_its_site_Å": 0.01, "largest_move_of_a_host_atom_Å": 0.1, "the_cell's_moment_μB": 0, "highest_filled_orbital": {"eV": -0.1, "percent_on_the_guest": 1}, "lowest_empty_orbital": {"eV": 2.78, "percent_on_the_guest": 1}}}}, "DD-RSH-CAM": {"moments_and_shares": "Hirshfeld's and Voronoi's, in our DFT code", "nearest_atoms_of_the_replaced_atom_Å": {"Se": [2.64, 2.64, 2.64, 2.65]}, "by_charge": {"+1": {"nearest_atoms_Å": {"Se": [2.63, 2.63, 2.77, 2.82]}, "guest_off_its_site_Å": 0.72, "largest_move_of_a_host_atom_Å": 1.04, "the_cell's_moment_μB": 0, "highest_filled_orbital": {"eV": -0.2, "percent_on_the_guest": 2}, "lowest_empty_orbital": {"eV": 2.82, "percent_on_the_guest": 1}}, "-1": {"nearest_atoms_Å": {"Se": [2.72, 2.72, 2.72, 2.72]}, "guest_off_its_site_Å": 0.01, "largest_move_of_a_host_atom_Å": 0.09, "the_cell's_moment_μB": 0, "highest_filled_orbital": {"eV": -0.11, "percent_on_the_guest": 1}, "lowest_empty_orbital": {"eV": 3.31, "percent_on_the_guest": 1}}}}}, "structure": {"host": {"relaxed_in": "r²SCAN+rVV10", "relaxed_by": "our DFT code", "cell": {"a": 4.316, "c": 7.043}, "sites": [["Cd", "2b", "1/3", "2/3", 0], ["Se", "2b", "1/3", "2/3", 0.3757]], "starting_structure": "a measured one from the Crystallography Open Database"}, "defect_in_r²SCAN+rVV10": {"supercell_vectors_Å": [[8.633, 0.0, -7.043], [-4.316, 7.476, -7.043], [4.316, 7.476, 7.043]], "the_16_nearest_atoms_from_the_guest_by_charge_Å": {"-1": [["Se", 0.0, 2.58, -0.92], ["Se", 0.01, 0.0, 2.74], ["Se", 2.23, -1.29, -0.91], ["Se", -2.23, -1.3, -0.92], ["Cd", -2.14, 3.74, 0.0], ["Cd", -2.13, -1.23, 3.54], ["Cd", 2.13, 3.75, -0.03], ["Cd", 4.31, -0.04, -0.01], ["Cd", -2.17, -3.73, 0.0], ["Cd", -4.32, -0.05, -0.03], ["Cd", -2.17, -1.27, -3.52], ["Cd", 0.0, 2.52, -3.51], ["Cd", 2.2, -1.26, -3.51], ["Cd", 2.18, -3.74, -0.04], ["Cd", 0.02, 2.47, 3.56], ["Cd", 2.14, -1.25, 3.55]]}}}, "notes": {"on all the methods": ["Charges from +1 to −1 were calculated, in a supercell of 48 atoms whose images lie 11.1 Å apart. There, at one mean-value k-point, away from Γ, VASP relaxed 29 defect structures with PBEsol, and then, with r²SCAN+rVV10, the best at each charge that the defect held. A relaxation stops, often at its first step in the second functional, once it is predicted to gain under 4 meV more in the first or 8 meV in the second (16 after its first step), and that gain is counted. One that runs out of steps may have up to 50 meV left. The size correction (after Kumagai and Oba) uses a static permittivity of 9.4 to 10.0 by axis. Of the structures in PBEsol, 16 began from random distortions, at charges of +1 and −1, and twelve of these came to no usable end. Where PBEsol left other forms near the best there, the lowest few were relaxed in r²SCAN+rVV10 too. Last, one in PBEsol began from the best structure of a nearby charge. That stage found no clearly lower state that is counted.", "Only the nearest neighbours are listed, so longer bonds may be left out.", "Every value leaves out spin–orbit coupling, which in r²SCAN+rVV10 narrows the host's gap by 0.12 eV (11%).", "The host was relaxed with its symmetry kept. On a coarser k-mesh that both codes took, VASP's gap with the supercell's PAW files differs from our DFT code's in HSE06 by −0.005 eV (−0.3%), and in DD-RSH-CAM by +0.011 eV (+0.5%).", "DD-RSH-CAM's share of exact exchange comes from the electronic permittivity in r²SCAN, and wasn't made self-consistent. Fitted to the screening in the random-phase approximation on r²SCAN's bands, its inverse range is 1.19 Å⁻¹.", "The search can still miss a lower structure. In 91 settled defects of a random sample, twelve further random starting structures at each charge that they held lowered the least energy at some Fermi level by over 0.1 eV in 11, in r²SCAN's first supercell. The median of those falls was 0.4 eV (17% of the gap), and the largest 1.9 eV. Counting unstable charges too, 27 of 424 states fell by over 0.1 eV. This record's values include no such further random structures.", "To scale any error here, 0.1 eV is 6.3% of this crystal's gap in HSE06. The tests and other runs of ours that the methods' notes cite mostly used earlier builds of the programs."], "on r²SCAN+rVV10": ["Aligned by the mean electrostatic potential, HSE06's valence-band top lies 0.29 eV below r²SCAN+rVV10's, and its conduction-band bottom 0.22 eV above r²SCAN+rVV10's, whose gap is 1.07 eV with the supercell's settings. Unless it is said below, a deep level stays put while those edges move, so its depth changes by that edge's shift.", "With r²SCAN+rVV10, VASP also relaxed the states that are stable or nearly so in a larger supercell, of 96 atoms whose images lie 14.1 Å apart, and corrected them likewise. That changed their energies by +0.03 eV at +1 and 0.00 eV at −1. In that cell they and the perfect crystal were last relaxed with four k-points in place of one, which by itself changed their energies by up to 0.01 eV. The results include those changes, while the structures are the first cell's. Any other charge takes the change of the nearest one that was repeated. Counting from the valence-band top, the first cell alone gave (0/−1) shallow, about 0.095 eV from the valence-band top by a hydrogen-like model.", "The level (0/−1) is shallow: no deeper state of its hole was found by a search that began in PBEsol, and a hydrogen-like model with a calculated band mass of 0.64 free-electron masses binds it by roughly 0.095 eV. No positive state was found to be stable in the gap (though the crossing (+1/−1) lies only 0.05 eV inside the valence band).", "At a charge of −1, it has 4 Se at 2.74 Å, where Cd had 4 Se at 2.64 Å.", "At a charge of +1 it or the atoms near it can rearrange, but the best such structure that was found misses being stable by 0.19 eV where it comes nearest: it has 4 Se at 2.63 to 2.82 Å, where Cd had 4 Se at 2.64 Å, and lies 0.7 Å off the site, and 2 Se atoms have moved 1.0 Å off their sites, and two Se have formed a bond of 2.42 Å.", "With the Fermi level less than 0.04 eV below the conduction-band bottom its energy is below zero, so it would form until it had pushed the Fermi level back.", "The chemical potentials rest on energies at 0 K in r²SCAN+rVV10, by our DFT code, of the elements, the host and any competing phases, each relaxed within its symmetry and searched for lower magnetic states in small cells. Those phases were picked from lists of known and predicted crystals by earlier calculations and learned potentials' estimates, so one may have been missed. Unmeasured cells that seem to be only the host with a little of the guest weren't counted.", "The potentials depend on a compound of which our lists have no measured structure. If it isn't really so stable, the defect would usually cost less."], "on HSE06": ["Our DFT code then relaxed the perfect cell and three of the defect's structures in HSE06, on the same lattice but without dispersion forces. The perfect cell's atoms hardly moved. The valence-band top and the gap of 1.58 eV are HSE06's by our DFT code for the crystal's own cell, whose atoms were relaxed likewise, but on a k-mesh and with its symmetry kept. That hardly changed the gap.", "At each structure's end our DFT code searched for a lower electronic state, with the net spin free. The atoms were held in that search, so it can miss a state that is lower only once they have moved. For the states that count it found none more than 0.03 eV lower.", "With r²SCAN+rVV10, VASP also relaxed the states that are stable or nearly so in a larger supercell, of 96 atoms whose images lie 14.1 Å apart, and corrected them likewise. That changed their energies by +0.03 eV at +1 and 0.00 eV at −1. In that cell they and the perfect crystal were last relaxed with four k-points in place of one, which by itself changed their energies by up to 0.01 eV. HSE06 wasn't run in that cell, and its energies at those charges are given the same changes. Any other charge takes the change of the nearest one that was repeated.", "As the Fermi level rises through the gap, the defect's charge goes from +1 to 0, then −1. (+1/0) lies 0.08 eV above the valence-band top and 1.51 eV below the conduction-band bottom. (0/−1) is shallow: no deeper state of its hole was found, and a hydrogen-like model with a calculated band mass of 0.64 free-electron masses binds it by roughly 0.095 eV.", "Counting from the valence-band top, the study from r²SCAN+rVV10's energies, in the same gap, has (0/−1) shallow, about 0.095 eV from the valence-band top by a hydrogen-like model.", "At a charge of −1, it has 4 Se at 2.74 Å, where Cd had 4 Se at 2.64 Å. At a charge of +1, it has 4 Se at 2.64 to 2.83 Å, where Cd had 4 Se at 2.64 Å, and lies 0.7 Å off the site, and 2 Se atoms have moved 1.0 Å off their sites, and two Se have formed a bond of 2.39 Å.", "In HSE06 some of the charge is in a band at a charge of 0, so that state is left out.", "The defect's own relaxation in HSE06 gained 0.01 eV at +1 and 0.00 eV at −1.", "These further numbers aren't settled. A state at a charge of 0 isn't counted, since some of the charge is in a band. If it is counted, then by HSE06's own states, at +1, 0 and −1, (+1/0) lies 0.07 eV above the valence-band top, and (0/−1) lies 0.10 eV above the valence-band top. The energy of so spread a hole depends on the cell. At its one k-point, the perfect crystal's highest filled level lies 0.19 eV below the valence-band top, and the hole gains up to 0.10 eV by exchange with itself.", "A shallow level's depth isn't the hybrid's own, since the model takes the mass and permittivity that the study in r²SCAN used. The level (+1/0) lies so near the valence-band top that the charge +1 may not be stable.", "This Na has no valence electron left to give once the defect's charge is −1, so at +1 the further holes are on the host's atoms."], "on DD-RSH-CAM": ["Our DFT code then relaxed the perfect cell and three of the defect's structures in DD-RSH-CAM, on the same lattice but without dispersion forces. The perfect cell's atoms hardly moved. The valence-band top and the gap of 2.10 eV are DD-RSH-CAM's by our DFT code for the crystal's own cell, whose atoms were relaxed likewise, but on a k-mesh and with its symmetry kept. That hardly changed the gap. DD-RSH-CAM's share of exact exchange falls from 100% at short range to 16% at long range, which is the inverse of the crystal's electronic permittivity, and is half way between at 0.4 Å.", "At each structure's end our DFT code searched for a lower electronic state, with the net spin free. The atoms were held in that search, so it can miss a state that is lower only once they have moved. For the states that count it found none more than 0.03 eV lower.", "With r²SCAN+rVV10, VASP also relaxed the states that are stable or nearly so in a larger supercell, of 96 atoms whose images lie 14.1 Å apart, and corrected them likewise. That changed their energies by +0.03 eV at +1 and 0.00 eV at −1. In that cell they and the perfect crystal were last relaxed with four k-points in place of one, which by itself changed their energies by up to 0.01 eV. DD-RSH-CAM wasn't run in that cell, and its energies at those charges are given the same changes. Any other charge takes the change of the nearest one that was repeated.", "As the Fermi level rises through the gap, the defect's charge goes from +1 to −1. (+1/−1) lies 0.33 eV above the valence-band top and 1.77 eV below the conduction-band bottom. It takes more than one electron at once (negative U), and there the charge 0 lies 0.23 eV higher by a hydrogen-like estimate.", "Counting from the valence-band top, the study from r²SCAN+rVV10's energies, in HSE06's gap of 1.6 eV, has (0/−1) shallow, about 0.095 eV from the valence-band top by a hydrogen-like model.", "At a charge of −1, it has 4 Se at 2.72 Å, where Cd had 4 Se at 2.64 Å. At a charge of +1, it has 4 Se at 2.63 to 2.82 Å, where Cd had 4 Se at 2.64 Å, and lies 0.7 Å off the site, and 2 Se atoms have moved 1.0 Å off their sites, and two Se have formed a bond of 2.37 Å.", "In DD-RSH-CAM some of the charge is in a band at a charge of 0, so that state is left out.", "The defect's own relaxation in DD-RSH-CAM gained 0.01 eV at +1 and 0.01 eV at −1.", "A charge of 0 came out stable in r²SCAN, and here its energy is only an estimate, so the level that skips it may be false.", "This Na has no valence electron left to give once the defect's charge is −1, so at +1 the further holes are on the host's atoms."]}, "run_times": ["HSE06 single point, with a search for lower states, in our DFT code (48 atoms): 189 s on 8 vCPUs (AMD EPYC).", "HSE06 relaxation, with a search for lower states, in our DFT code, 4 runs (48 atoms): 92 to 543 s each on 8 vCPUs (AMD EPYC, Intel Xeon).", "HSE06 band edges of the host in our DFT code (4 atoms): 6 s on 16 vCPUs (AMD EPYC).", "HSE06 relaxation of the host's own cell in our DFT code (4 atoms): 55 s on 8 vCPUs (Intel Xeon).", "DD-RSH-CAM single point, with a search for lower states, in our DFT code (48 atoms): 236 s on 8 vCPUs (AMD EPYC).", "DD-RSH-CAM relaxation, with a search for lower states, in our DFT code, 4 runs (48 atoms): 107 to 1,270 s each on 8 vCPUs (AMD EPYC, Intel Xeon).", "DD-RSH-CAM band edges of the host in our DFT code (4 atoms): 9 s on 16 vCPUs (AMD EPYC).", "DD-RSH-CAM relaxation of the host's own cell in our DFT code (4 atoms): 51 s on 8 vCPUs (Intel Xeon).", "HSE06 single point of a reference in our DFT code, 2 runs (1 to 2 atoms): 14 to 17 s each on 8 vCPUs (AMD EPYC).", "r²SCAN+rVV10 single point, with a search for lower states, in our DFT code, 2 runs (48 atoms): 43 to 60 s each on 8 vCPUs (AMD EPYC).", "r²SCAN+rVV10 single point of a reference in our DFT code, 2 runs (1 to 2 atoms): 4 to 5 s each on 8 vCPUs (AMD EPYC, Intel Xeon)."]}